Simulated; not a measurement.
{"formula": "C12H28B10Si2", "space_group": "C2/m", "property": "spin–orbit splittings at the band edges", "method": {"name": "r²SCAN with spin–orbit coupling", "program": "dft", "known_error": "In our tests on 11 semiconductors with no atom heavier than tellurium, r²SCAN's split-off energies were typically 5% under the measured ones (in Carrier and Wei, arXiv:cond-mat/0403409), while its gaps are usually too narrow, and its spin splittings have had only one test against measurement (Sakano et al., arXiv:1205.3005)."}, "notes": ["The bands, and so the gap, were made self-consistent with spin–orbit coupling, with no atom moved.", "The crystal has an inversion, which with time reversal keeps every level twofold, so no band's spins are split.", "The remaining notes are on the crystal's structure and ground state.", "In a crystal of molecules, the gap in r²SCAN+rVV10 was typically 35 to 45% narrower than by G₀W₀ in our tests."], "values": {"r²SCAN_gap_without_the_coupling_eV": 4.57, "r²SCAN_gap_with_the_coupling_eV": 4.57, "valence_top_at": "Γ", "conduction_bottom_at": "Γ", "valence_spin_splitting_meV": 0, "valence_spin_splitting_coefficient_α_eV_Å": 0, "conduction_spin_splitting_meV": 0, "conduction_spin_splitting_coefficient_α_eV_Å": 0}, "structure": {"cell": {"a": 21.671, "b": 7.438, "c": 6.706, "beta": 107.86}, "sites": [["Si", "4i", 0.2075, 0, 0.2692], ["B", "4i", 0.457, 0, 0.2432], ["B", "8j", 0.0301, 0.3802, 0.3371], ["B", "8j", 0.0381, 0.3063, 0.5965], ["C", "4i", 0.1784, 0, 0.5034], ["C", "4i", 0.297, 0, 0.3541], ["C", "4i", 0.3557, 0, 0.3991], ["C", "4i", 0.4247, 0, 0.4481], ["C", "8j", 0.1784, 0.205, 0.1081], ["H", "4i", 0.1253, 0, 0.4504], ["H", "4i", 0.4219, 0, 0.0695], ["H", "8j", 0.0565, 0.3007, 0.2341], ["H", "8j", 0.0697, 0.1781, 0.6646], ["H", "8j", 0.1254, 0.2023, 0.0514], ["H", "8j", 0.1927, 0.3287, 0.1983], ["H", "8j", 0.1954, 0.2112, 0.9711], ["H", "8j", 0.1941, 0.1196, 0.6]], "relaxed_in": "r²SCAN+rVV10", "starting_structure": "a measured one from the Crystallography Open Database"}, "ground_state": {"method": "r²SCAN+rVV10", "program": "dft", "energy_above_hull_meV_per_atom": 144, "magnetic_order": "none"}, "notes_on_the_results": {"notes": ["Without the coupling, neither edge is a threefold level that lies clear of the other bands, so no split-off energy is given."]}, "run_times": {"this_property": ["r²SCAN single point, 2 runs (52 atoms): 7 s (24 k-points) and 11 s (75 k-points) on 16 vCPUs (AMD EPYC).", "r²SCAN single point with band energies, 2 runs (52 atoms, 24 k-points): 9 s (bands at 27 k-points) and 11 s (bands at 46 k-points) on 16 vCPUs (AMD EPYC).", "r²SCAN+SOC single point with band energies (52 atoms, 24 k-points, with a search for the band edges over many further k-points): 19 s on 16 vCPUs (AMD EPYC).", "Together these used 15 vCPU-minutes."]}}